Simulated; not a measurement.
{"formula": "Ca2VO3(AsO4)", "space_group": "Cm", "property": "refractive index and optical absorption", "method": {"name": "r²SCAN by independent particles, moved to HSE06's gap, without excitons, local fields, phonons or spin–orbit coupling", "program": "dft", "known_error": "In our tests on 54 crystals with direct gaps over 1.2 eV, it missed the refractive index measured below the gap by 3% on average, while Abbe numbers were about a quarter too high, and absorption near the edge was often only half the measured."}, "notes": ["The onsets share the error of HSE06's gap. In our tests on 35 oxides of early transition metals to which it gave over 4 eV, HSE06's gap was always wider than the measured one, mostly an edge of absorption, by 1.0 eV on average.", "The remaining notes are on the crystal's structure and ground state.", "In our tests on thirteen oxides of pentavalent V, the gap in r²SCAN was from 13% narrower than the measured one to 30% wider, and more often wider."], "caution": "Some of these results are doubtful; see the notes after them.", "structure": {"cell": {"a": 7.16, "b": 9.282, "c": 4.926, "beta": 101.98}, "sites": [["Ca", "4b", 0, 0.1941, 0], ["V", "2a", 0.281, 0, 0.5876], ["As", "2a", 0.731, 0, 0.408], ["O", "2a", 0.1169, 0, 0.2874], ["O", "2a", 0.5083, 0, 0.4936], ["O", "2a", 0.8846, 0, 0.713], ["O", "4b", 0.2392, 0.3496, 0.2229], ["O", "4b", 0.2633, 0.1491, 0.777]], "relaxed_in": "r²SCAN", "starting_structure": "a calculated one from the Open Quantum Materials Database"}, "values": {"refractive_index_at_long_wavelengths": 1.8, "electronic_permittivity": 3.23, "refractive_index_at_589_nm": 1.83, "refractive_index_at_589_nm_by_polarisation": {"at 20° from a": 1.79, "along b": 1.85, "at 32° from c": 1.85}, "birefringence_at_long_wavelengths": 0.057, "birefringence_at_589_nm": 0.06, "abbe_number": 33, "onset_of_direct_absorption_at_1_per_μm_eV": 5.4, "onset_above_band_gap_eV": 0.12, "onset_of_direct_absorption_at_10_per_μm_eV": 5.47, "direct_absorption_at_589_nm_per_μm": 0, "efficiency_of_an_ideal_solar_cell_0.5_μm_thick_by_direct_absorption_percent": 0.0}, "ground_state": {"method": "r²SCAN", "program": "dft", "energy_above_hull_meV_per_atom": 0, "magnetic_order": "none"}, "notes_on_the_results": {"notes": ["Every transition is moved up by 1.31 eV, which makes the least direct gap 5.38 eV, as in HSE06. The band gap in HSE06 is 5.28 eV, and without phonons nothing is absorbed between the two.", "The transition across r²SCAN's least direct gap, at Γ, is weak: its Kane energy 2|p|²/m is 0.01 eV, as a mean over polarisations. The first transition at that point whose mean Kane energy is 1 eV or more lies 2.05 eV higher. But absorption is strong just above that gap, so the transition across the least direct gap doesn't describe the edge.", "The polarisations' onsets lie close together: their spread, from where one reaches 1 per μm to where all do, is 0.04 eV.", "Up to 12 eV, the mean ε₂, smoothed, has 6 peaks, of which the lowest in energy and the most prominent are 3.9 at 5.7 eV, 3.8 at 7.4 eV, 3.7 at 9.2 eV and 4.3 at 11.1 eV."]}, "run_times": {"this_property": ["HSE06 single point with band energies (11 atoms, 36 k-points, bands at 8 k-points): 23 s on 16 vCPUs (AMD EPYC).", "r²SCAN single point with independent-particle optics, 2 runs (11 atoms, 120 k-points): 22 s (1 k-point for the optics, 35 empty bands) and 3.0 min (50 empty bands) on 4 vCPUs (AMD EPYC).", "Together these used 20 vCPU-minutes."]}}